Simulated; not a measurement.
{"formula": "V6RuIr", "space_group": "Amm2", "property": "Mössbauer parameters", "of": {"nucleus": "193Ir"}, "method": {"name": "r²SCAN", "program": "dft", "known_error": "These runs use's own PAW data, which differ from the ground state's."}, "notes": ["Spin–orbit coupling is left out, which can move the gradients at and beside Ir. In our tests it moved some heavy elements' by next to nothing, and Bi's in Bi₂Se₃ by over half."], "values": {"sites": {"Ir": {"isomer_shift_mm_per_s": 2.1, "quadrupole_splitting_mm_per_s": -0.95, "Vzz_1e21_V_per_m2": -5.92, "asymmetry": 0.5, "Vzz_axis": "along b"}}}, "structure": {"cell": {"a": 4.202, "b": 5.976, "c": 8.427}, "sites": [["V", "2a", 0, 0, 0], ["V", "2b", 0.5, 0, 0.2467], ["V", "4d", 0, 0.2419, 0.2479], ["V", "4e", 0.5, 0.2458, 0.9993], ["Ru", "2a", 0, 0, 0.499], ["Ir", "2b", 0.5, 0, 0.7503]], "relaxed_in": "r²SCAN", "starting_structure": "a calculated one from the Alexandria database"}, "ground_state": {"method": "r²SCAN", "program": "dft", "energy_above_hull_meV_per_atom": 40, "magnetic_order": "none"}, "notes_on_the_results": {"notes": ["The parameters are for atoms at rest. Velocities are for the γ ray of 73 keV. The splitting has the sign of eQVzz, for the ground level's tabulated quadrupole moment Q of +751 mb (Stone, IAEA, INDC(NDS)-0833, 2021).", "By Löwdin's projections in the DFT code, Ir's d orbitals hold 7.87 electrons, and dxy + dx²−y² − (dxz + dyz)/2 − dz² is 0.00, with z along the axis of Vzz. These counts move charge from anions to cations, so they compare only between sites with like neighbours, and to about 0.03 electron. A positive imbalance makes Vzz more positive, but uneven p orbitals, which aren't counted, often outweigh it.", "The isomer shift is against Ir metal, from the density at the nucleus by a straight line that is fitted to the measured shifts of 7 sites. So few sites make the known error itself unsure, and five of them are complex ions, which we calculated in salts of our own choice."]}, "run_times": {"this_property": ["r²SCAN single point with electric field gradients (8 atoms, 3,920 k-points): 4.3 min on 4 vCPUs (Intel Xeon).", "r²SCAN single point with electric field gradients on a coarser k-mesh as a check (8 atoms, 1,728 k-points): 1.7 min on 4 vCPUs (Intel Xeon).", "r²SCAN single point (8 atoms, 900 k-points): 53 s on 4 vCPUs (AMD EPYC).", "Together these used 27 vCPU-minutes."]}}